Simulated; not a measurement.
{"formula": "BiSbO4", "space_group": "C2/c", "property": "point defect", "of": {"defect": "Bi on Sb's site"}, "method": {"name": "r²SCAN supercell at one k-point, searched from several starting structures in PBEsol, relaxed in VASP, given its energies by single points in our DFT code, corrected for its size, and set against HSE06's band edges", "program": "VASP 6.6.1 for the supercells' structures, with our DFT code for their energies, our DFT code for the band edges and the permittivity, and pydefect 0.10.1 for the correction", "known_error": "This sort of defect wasn't checked systematically, but donors' levels deeper than 0.1 eV were 0.4 eV from measured ones on average, and anion vacancies' 0.6 eV; formation energies were 0.5 eV off for Schottky and Frenkel pairs, nearly all in halides, and a like calculation of neutral oxygen vacancies was 0.8 eV off. All those tests but the oxygen vacancies' had VASP's energies for the supercells, and not our DFT code's. The cells weren't relaxed again in our DFT code, which would usually change the energies only slightly. A capture's relaxation and emission peak are more sensitive to that."}, "notes": ["Charges from +2 to −2 were calculated, in a supercell of 60 atoms whose images lie 9.5 Å apart. There, at one mean-value k-point, away from Γ, VASP relaxed 18 defect structures with PBEsol, and then, with r²SCAN, the best at each charge that the defect held. A relaxation stops, often at its first step in the second functional, once it is predicted to gain under 4 meV more in the first or 8 meV in the second, and that gain is counted. One that runs out of steps may have up to 50 meV left. The size correction (after Kumagai and Oba) uses a static permittivity of 15 to 25 by axis.", "An electron that might trap itself beside it wasn't sought. Only the nearest neighbours are listed, so longer bonds may be left out. In such a compound of Bi, HSE06's gap may be too wide as well as too narrow, and the levels' depths err with it. The edges' error also passes into the formation energies of charged states, and of those with a shallow or localised carrier.", "The remaining notes are on the crystal's structure and ground state.", "With spin–orbit coupling a gap in r²SCAN is usually too narrow, so it needn't be nearer the real one than the gap without."], "caution": "Some of these results are doubtful; see the notes after them.", "structure": {"cell": {"a": 12.056, "b": 4.917, "c": 5.507, "beta": 104.96}, "sites": [["Bi", "4e", 0, 0.2379, 0.25], ["Sb", "4c", 0.25, 0.25, 0], ["O", "8f", 0.0963, 0.0921, 0.9614], ["O", "8f", 0.1879, 0.4599, 0.6828]], "relaxed_in": "r²SCAN", "starting_structure": "a measured one from the Crystallography Open Database"}, "values": {"host_band_gap_eV": 4.29, "stable_charges": [0, -2], "further_charges_may_be_stable": true, "transition_levels": [{"charges": "0/-2", "above_valence_band_eV": 3.03, "below_conduction_band_eV": 1.26}], "formation_energy_with_fermi_level_at_valence_band_top_eV": {"0": 1.21, "-1": 4.31, "-2": 7.27}, "formation_energy_with_fermi_level_in_mid_gap_eV": 1.21, "growth_for_these_energies": {"favours_the_defect": "most", "chemical_potentials_from_elements_at_0_K_eV": {"Bi": -1.63, "Sb": -3.06}, "in_equilibrium_with": ["O₂ gas at 1000 K and 1 bar", "solid Bi₃SbO₇ from the Materials Project"]}, "opposite_growth": {"chemical_potentials_from_elements_at_0_K_eV": {"Bi": -0.47, "Sb": -0.45}, "in_equilibrium_with": ["solid BiSb₃O₈ from our own calculations"], "adds_to_formation_energy_eV": 1.45}, "capture_of_a_carrier": {"charge_before": -2, "captures": "hole", "zero_phonon_line_eV": 2.96, "relaxation_energy_eV": 0.79, "mean_phonon_energy_meV": 64, "huang_rhys_factor": null, "classical_barrier_to_nonradiative_capture_eV": null, "emission_peak_if_radiative_eV": 2.17, "emission_width_at_300_K_eV": 0.58}}, "ground_state": {"method": "r²SCAN", "program": "our DFT code", "energy_above_hull_meV_per_atom": 0, "magnetic_order": "none"}, "notes_on_the_results": {"notes": ["Aligned by the mean electrostatic potential, HSE06's valence-band top lies 0.77 eV below r²SCAN's, and its conduction-band bottom 0.23 eV above r²SCAN's, whose gap is 3.29 eV with the supercell's settings. These values leave out spin–orbit coupling, which narrows the ground state's gap by 0.19 eV. Unless it is said below, a deep level stays put while those edges move, so its depth changes by that edge's shift.", "The formation energies and levels are from single points in our DFT code with r²SCAN, at the same k-point, on the structures that VASP relaxed: the perfect cell's and the defect's at charges of +2, +1, 0, −1 and −2, and also as the trapped hole distorts it. The elements' energies are our DFT code's too, as the chemical potentials are. The structures, the spins, the orbitals that decide which states count and the relaxation that follows a capture are VASP's. So are r²SCAN's own gap and band edges above, and the energy by which the perfect crystal traps a carrier, which therefore compares only roughly with the energies here.", "The level (0/−2) takes more than one electron at once, but there the charge −1 lies 0.07 eV higher, so near that a negative U isn't shown.", "At a charge of 0, it has 6 O at 2.07 to 2.11 Å, where Sb had 6 O at 1.97 to 2.00 Å. At a charge of −2, it has 6 O at 2.23 to 2.32 Å, where Sb had 6 O at 1.97 to 2.00 Å. At a charge of +1 the defect has the localised hole. 63% of its orbital is on one O, with 15% in all on two more O nearby. The first O's bond to Sb, of 2.00 Å, lengthens by 0.04 Å, and its bond to Bi, of 2.11 Å, lengthens by 0.10 Å.", "At a charge of +2 it or the atoms near it can rearrange, but the best such structure that was found misses being stable by 0.13 eV where it comes nearest: it has 5 O at 2.03 to 2.12 Å, where Sb had 6 O at 1.97 to 2.00 Å (of which 1 O is now 2.59 Å away), and lies 0.4 Å off the site, and one O atom has moved 1.6 Å off its site, and two O have formed a bond of 1.47 Å.", "At a charge of −2 the defect can capture a hole from the valence-band top, which frees 2.96 eV. The atoms then move, by 2.5 amu^½ Å in mass-weighted distance, and give 0.79 eV to phonons, so the emission peaks at 2.17 eV. Of that relaxation, 0.26 eV is the correction for the cell's size, mostly for the ions' polarisation beyond it. The motion and its forces are only those within the cell. By the forces that set off that motion, the phonons' mean energy is 64 meV. That makes the band 0.53 eV wide at half its height in the cold, and 0.58 eV at 300 K. The classical barrier to capture and the Huang–Rhys factor are too sensitive to the small forces that were left on the initial structure to be given. Any error in HSE06's gap passes into these energies. This capture is at the level (−1/−2), 2.96 eV above the valence-band top and 1.34 eV below the conduction-band bottom. That isn't among the levels above, since the state at a charge of −1 misses being stable by 0.07 eV where it comes nearest. In that state, with one unpaired electron and 89% of the atoms' spin on one Bi and six O, it has 6 O at 2.16 to 2.22 Å, where Sb had 6 O at 1.97 to 2.00 Å. Stiff modes rule the phonons' mean energy, so a Huang–Rhys factor made from it would be a lower bound. The hole is taken from its band's edge, though by this method it first traps itself in this crystal, by 0.43 eV, which would lower the zero-phonon line by as much. In our tests in GaN, this method's emission peaks were 0.15 to 0.9 eV too low.", "A hole traps itself beside it by 0.28 eV, and in the perfect crystal by 0.43 eV, both by VASP, so the defect hardly binds it, and the energy and levels at a charge of +1 aren't counted.", "These numbers aren't settled, and are only for information. With the Fermi level at the valence-band top, the formation energy came out at 1.05 eV at a charge of +2 and 0.93 eV at +1. A localised carrier's energy is from an orbital of the distorted cell without it, and moves with its band edge from r²SCAN to HSE06. Counted from the valence-band top, the runs put the level (+1/0) at 0.28 eV.", "O₂ is taken as no richer than at 1000 K and 1 bar, and all else is at 0 K. With the Fermi level less than 0.66 eV below the conduction-band bottom its energy is below zero, so it would form until it had pushed the Fermi level back.", "The remaining notes are on the crystal's structure and ground state.", "Without spin–orbit coupling, a wide gap in r²SCAN of an oxide of Bi is typically within about 10% of the measured edge of absorption."]}, "run_times": {"this_property": ["Our DFT code, r²SCAN single point, 8 runs: from 7 s (12 atoms, 60 k-points) to 4.6 min (60 atoms, 1 k-point, charged cell) on 4 vCPUs, summing to 11 min.", "Our DFT code, HSE06 single point with band energies (12 atoms, 48 k-points, bands at 1 k-point): 37 s on 16 vCPUs (AMD EPYC).", "Our DFT code, r²SCAN single point with band energies, 2 runs (12 atoms, 120 k-points): 11 s (bands at 4 k-points) and 15 s (bands at 15 k-points) on 4 vCPUs.", "Our DFT code, r²SCAN DFPT Γ-point phonons, permittivity and Born charges with their ground state (12 atoms, 60 k-points, further k-points of its own for the field's response): 15 s on 16 vCPUs (AMD EPYC).", "pydefect, finite-size charge corrections, 25 runs: 2 to 3 s each on 4 vCPUs, summing to 58 s.", "Its runs, timed or not, include those on the perfect crystal, and any on an element, but not those behind its hull of competing phases."]}}